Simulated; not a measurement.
{"formula": "Pb2Ti3O8", "space_group": "C2/m", "property": "Bader charges", "method": {"name": "r²SCAN+rVV10, with Bader's analysis of the density", "program": "our DFT code", "known_error": "In our tests on over 100 crystals, our DFT code's and VASP's mean charges of an element differed by 0.01 e in the median, and by about 0.3 e at most, in perchlorates, where our DFT code's match a calculation with all the electrons."}, "notes": ["Sites are numbered by element in the order of the structure's list, and are given only where an element's atoms differ by 0.05 e or more.", "A Bader charge is not an oxidation state: in a salt it's usually smaller, and in an alloy it also counts how the atoms share the space.", "Our own script averages the atoms' charges, and gives any maximum of the density on a bond between two like atoms of a non-metal or metalloid to those atoms.", "The values leave out spin–orbit coupling.", "The remaining notes are on the crystal's structure and ground state.", "The gap in r²SCAN+rVV10 is typically 20 to 30% too narrow, by our tests."], "values": {"mean_charges_e": {"Pb": 1.46, "Ti": 2.32, "O": -1.23}, "charges_of_unlike_sites_e": {"O1": -1.26, "O2": -1.21, "O3": -1.23}, "mean_basin_volumes_Å3": {"Pb": 23.1, "Ti": 6.9, "O": 13.8}}, "structure": {"cell": {"a": 12.213, "b": 5.999, "c": 5.133, "beta": 109.71}, "sites": [["Pb", "4i", 0.2932, 0, 0.8368], ["Ti", "2a", 0, 0, 0], ["Ti", "4h", 0, 0.2591, 0.5], ["O", "4i", 0.0874, 0, 0.3974], ["O", "4i", 0.4022, 0, 0.5365], ["O", "8j", 0.0905, 0.2272, 0.8908]], "relaxed_in": "r²SCAN+rVV10", "starting_structure": "a calculated one, made by putting other elements into a structure from the Materials Project or the Crystallography Open Database and relaxing it with the learned potential PET-OMat"}, "ground_state": {"method": "r²SCAN+rVV10", "program": "our DFT code", "energy_above_hull_meV_per_atom": 39, "magnetic_order": "none"}, "run_times": {"this_property": ["Our DFT code, r²SCAN+rVV10 single point with Bader charges (13 atoms, 240 k-points): 11 s on 16 vCPUs (AMD EPYC)."]}}